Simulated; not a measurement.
{"formula": "YCu", "space_group": "Pm-3m", "property": "relaxed structure and ground state", "method": {"name": "r²SCAN+D3", "program": "dft", "in_general": "The crystal is relaxed with density functional theory in a plane-wave PAW code, using r²SCAN+D3, with spin. That is r²SCAN, a meta-GGA functional, with the D3(BJ) correction for dispersion forces. DFT starts from a learned potential's guess (PET-MAD or PET-OMat) where that lies near the starting structure, and from the starting structure too where the guess goes far. A few collinear magnetic orders are tried wherever a moment survives, and the relaxation keeps the starting symmetry unless such an order lowers it. All this is at 0 K, for perfectly ordered crystals, without zero-point energy, spin–orbit coupling or a Hubbard U. D3 adds an attraction between pairs of atoms, whose strength goes by their elements and their numbers of neighbours. It is used with Becke–Johnson damping and without its three-body term. D4 has one, but its pair terms differ too, since they depend on charges and have other fitted numbers. In the binding between layers, chains or molecules, that difference outweighed the triples in about half of 38 crystals that we compared. For some elements the pairs' strength can change abruptly with the number of neighbours, which put steps of up to 75 meV per atom in the energies of their measured crystals as we scaled the cells. Such steps turned up with Cr, Mn, Fe, Co, Ni, Ge, Mo, Tc, Ru, Pd, In, Sn, W, Re, Tl and Pb, though seldom with some of them."}, "values": {"volume_Å3_per_atom": 20.32, "density_g_per_cm3": 6.23, "formation_energy_eV_per_atom": -0.205, "band_gap_eV": 0.0, "magnetic_order": "none"}, "structure": {"cell": {"a": 3.438}, "sites": [["Y", "1a", 0, 0, 0], ["Cu", "1b", 0.5, 0.5, 0.5]], "relaxed_in": "r²SCAN+D3", "starting_structure": "a calculated one from the Materials Project", "before_relaxation": {"space_group": "Pm-3m", "cell": {"a": 3.458}, "sites": [["Y", "1a", 0, 0, 0], ["Cu", "1b", 0.5, 0.5, 0.5]]}}, "notes_on_the_results": {"notes": ["Relaxed YCu: space group Pm-3m, 2 atoms in the primitive cell, 20.32 Å³ per atom, 6.23 g/cm³", "Neighbours: Y has 8 Cu at 2.98 Å and 6 Y at 3.44 Å. Cu has 8 Y at 2.98 Å and 6 Cu at 3.44 Å.", "Formation energy: −0.205 eV per atom, from hcp Y (space group P6_3/mmc, ferromagnetic in r²SCAN+D3, unlike the real metal; the moments lower it by about 40 meV per atom) and fcc Cu (space group Fm-3m).", "Magnetism: no moments. No lower state came from starting with parallel or opposed spins.", "Band gap (r²SCAN+D3): none, so it is a metal. The density of states at the Fermi level, averaged over about 0.1 eV, is 0.53 per eV per atom."]}, "run_times": {"this_calculation": ["r²SCAN+D3 single point, 10 runs: from 4 s (2 atoms, 1,372 k-points, light settings) to 9 s (4 atoms, 864 k-points, spin-polarised, light settings) on 4 vCPUs (AMD EPYC), summing to 51 s.", "r²SCAN+D3 relaxation, 2 runs (2 atoms): 9 s (2,000 k-points, 5 steps) and 12 s (5,324 k-points, 4 steps) on 4 vCPUs (AMD EPYC).", "r²SCAN+D3 single point with band energies (2 atoms, 1,024 k-points, bands at 190 k-points): 5 s on 4 vCPUs (AMD EPYC).", "s-dftd3, D3 dispersion energies at several volumes (2 atoms): 1 s on 4 vCPUs (Intel Xeon).", "Together these used 5.2 vCPU-minutes."]}}